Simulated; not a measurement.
{"title": "Diffusion of Zr through Ni₂Al₃, by Al vacancies", "series": ["Guests in Ni₂Al₃, on the Al site", "Zr in intermetallic compounds, on a host atom's site"], "method": "Plane-wave PAW DFT in our DFT code, in a neutral periodic cell of the ideal crystal, of fixed size, at 0 K, with no zero-point energy or spin–orbit coupling. The learned potential PET-MAD-S 1.6 proposed starting structures, and gives none of the values. r²SCAN relaxed them with quicker settings: a 2×2×2 k-mesh, a smearing of 0.2 eV, coarser grids, larger cores for a host's late metals, and plane waves that fade out around 390 eV. r²SCAN's energies are single points at those structures, on a 6×6×6 mesh (interpolated from a coarser one) with that cutoff at 510 eV and a search for lower electronic and magnetic states, and are extrapolated from a smearing of 0.1 eV to none. PBEsol, RPBE and optB86b-vdW gave single points on the coarse mesh, with spin only where r²SCAN has moments and with those structures stretched to each one's own lattice, and take r²SCAN's correction for the mesh.", "search": "The potential found 22 forms and tried 75 paths between them. r²SCAN then made 18 relaxations, screened the saddles that could matter by single points, and made 7 climbing-image elastic bands, from bent starts. No saddle's vibrations were calculated. The search allows one vacancy, within 5.2 Å of the guest, and at most one host atom on a wrong site, so it leaves out clusters of vacancies. This is diffusion through the perfect lattice, while in a real film grain boundaries are often much faster.", "definitions": "The migration barrier is the highest saddle of the lowest path found on which the guest can travel without end, over the defect's lowest form. The pair has to travel as a whole, so the vacancy must also get round the guest, or leave it and come back. A binding energy is positive where the two attract. The activation energies are the highest saddle over the lone guest on its site, with and without the cost of making the vacancy, and hold at low temperature while few guests are paired. But where a vacancy costs less than the binding energy, most guests on these sites are paired in equilibrium, so the one with equilibrium vacancies counts from the pair, and equals the migration barrier. Clusters aren't allowed for. A guest that prefers another sort of site has to pay that difference too. A removed host atom goes to a reservoir at either of two limits. Each is where the host meets that pure element (face-centred cubic Ni; face-centred cubic Al) or, if that comes first, where the other element's vacancies cost nothing. Each method has its own limits, which are named as in r²SCAN. These are outer bounds, which ignore antisites, the host's other compounds and any that the guest would form. A relaxation volume is by how much the defect would swell the crystal at a fixed shape (which the bulk modulus also assumes), and directions are on the conventional cell's three axes.", "known_errors": "Against measurements, the main method's activation energies with equilibrium vacancies, taken at a pure element's chemical potential or midway between the two and not at these records' narrower limits, were 51% off on average (2.25 eV, and at worst 101% too high, for Mo in MoSi₂) for 10 cases in TiC, ZrC, NbC, NiAl, MoSi₂, TiSi₂, CoSi₂ and TiN, and 9 were too high. That misses our mark for the values. The other functionals erred alike. The cell's size and the search's limits explain a part. The rest, which wasn't tested, is probably that real samples are off stoichiometry, and diffuse by clusters of defects or along boundaries. So diffusion in a real film may be many decades faster. The barrier wasn't checked apart from the other terms. In tests, a final mesh 1.6 times as dense moved 9 barriers by 0.01 eV on average (0.4% of their size, and 0.03 eV at most), and 21 vacancies' formation energies by 0.03 eV on average (1.4% of their size, and 0.13 eV at most). Cells of twice the size moved 14 barriers by 0.09 eV on average (3.0% of their size, and 0.39 eV at most), and 12 vacancies' formation energies by 0.07 eV on average (2.3% of their size, and 0.29 eV at most). VASP in our DFT code's place moved 7 barriers by 0.01 eV on average (0.3% of their size, and 0.02 eV at most), and 4 vacancies' formation energies by 0.01 eV on average (0.3% of their size, and 0.02 eV at most). The search can miss a lower path or form. Of 53 routes that a test searched again, twice as hard and with other potentials, 4 ended with a saddle or a resting form over 0.1 eV lower, and 2 with one that much higher, by up to 23% of the barrier. Binding energies are less sure in proportion. The denser mesh moved 7 of them by 0.03 eV on average (9% of their size, and 0.06 eV at most), and the larger cells moved 10 by 0.04 eV (10%, and 0.14 eV at most).", "doubts": ["Some of these results are doubtful; see the notes after them."], "host": {"name": "Ni₂Al₃", "structure": "Ni₂Al₃ type", "space_group": "P-3m1 (164)", "r²SCAN lattice constants, Å": [4.005, 4.005, 4.869], "r²SCAN bulk modulus, GPa": 145, "supercell": "90 sites, at least 11.96 Å from their images", "formation energy, eV per atom": {"r²SCAN": -0.64, "PBEsol": -0.62, "RPBE": -0.6, "optB86b-vdW": -0.62}, "r²SCAN mean Bader charges, e": {"Ni": -2.75, "Al": 1.83}, "r²SCAN chemical potentials, in eV from the pure elements'": {"Ni-rich": {"Ni": 0.0, "Al": -1.06}, "Al-rich": {"Ni": -1.6, "Al": 0.0}}}, "values": {"migration barrier, eV": {"r²SCAN": 1.57, "PBEsol": 1.46, "RPBE": 1.3, "optB86b-vdW": 1.36}, "vacancy's formation energy, eV": {"against pure Al": {"r²SCAN": 3.22, "PBEsol": 3.15, "RPBE": 2.77, "optB86b-vdW": 2.96}, "Ni-rich": {"r²SCAN": 2.15, "PBEsol": 2.12, "RPBE": 1.78, "optB86b-vdW": 1.93}, "Al-rich": {"r²SCAN": 3.22, "PBEsol": 3.15, "RPBE": 2.77, "optB86b-vdW": 2.96}}, "activation energy with equilibrium vacancies, eV": {"Ni-rich": {"r²SCAN": 2.75, "PBEsol": 2.52, "RPBE": 2.3, "optB86b-vdW": 2.35}, "Al-rich": {"r²SCAN": 3.81, "PBEsol": 3.56, "RPBE": 3.29, "optB86b-vdW": 3.38}}, "binding energy of the lowest pair, eV": {"r²SCAN": 0.97, "PBEsol": 1.06, "RPBE": 0.79, "optB86b-vdW": 0.93}, "activation energy at a fixed concentration of vacancies, eV": {"r²SCAN": 0.6, "PBEsol": 0.41, "RPBE": 0.52, "optB86b-vdW": 0.42}, "the path's highest hop that moves the guest": {"in which": "the guest moves 1.72 Å", "its top over the lowest pair, eV": {"r²SCAN": 0.41, "PBEsol": 0.51, "RPBE": 0.43, "optB86b-vdW": 0.48}}, "directions": "That barrier is for travel within the (0 0 1) plane or any equivalent. A vacancy that goes further than 5.2 Å from the guest wasn't tried, and might open more directions at that barrier.", "migration barrier in all three dimensions (an upper bound), eV": {"r²SCAN": 1.87, "PBEsol": 1.81, "RPBE": 1.59, "optB86b-vdW": 1.67}, "agreement": "r²SCAN, PBEsol, RPBE and optB86b-vdW put the migration barrier from 1.30 to 1.57 eV, a spread of 17% of r²SCAN's value."}, "rates": {"about": "Each is log₁₀ of a rate in s⁻¹, as ν exp(−E/kT) with that functional's energy. ν is 4.5 THz, the frequency in a sine-shaped well of the limiting hop's r²SCAN height, length and mass. That leaves out the entropy and the number of equivalent hops, which can add two or more decades, and an error of 0.1 eV is 0.75 decades at 400 °C.", "one pair's passages over the highest saddle": {"100 °C": {"r²SCAN": -8.5, "PBEsol": -7.1, "RPBE": -5.0, "optB86b-vdW": -5.7}, "400 °C": {"r²SCAN": 0.9, "PBEsol": 1.7, "RPBE": 2.9, "optB86b-vdW": 2.5}, "800 °C": {"r²SCAN": 5.3, "PBEsol": 5.8, "RPBE": 6.5, "optB86b-vdW": 6.3}}}, "the lowest form, in r²SCAN": {"form": "The guest is on a site of Al, 0.47 Å from its centre. Empty or shared site: Ni (2.1 Å from the guest). An atom of Ni (2.4 Å from the guest) stands on a site of Al.", "guest's nearest atoms' distances, Å": {"Ni": [2.44, 2.56, 2.77, 2.77, 2.79], "Al": [2.93, 2.93, 3.09, 3.09]}, "guest's Bader charge, e": 1.48, "guest's Bader volume, Å³": 16.0, "guest's moment, μB": 0.0, "relaxation volume, Å³": -1.9, "atoms around the guest (x y z from it, Å)": "Ni -1.90 1.10 1.05; Ni -1.80 1.04 -1.48; Ni 2.18 1.05 -1.34; Ni 0.18 -2.41 -1.34; Ni 0.20 -0.12 -2.78; Al 2.47 1.19 1.03; Al 0.21 -2.73 1.03; Al 0.20 2.21 -2.15; Al -1.81 -1.28 -2.15; Al 2.19 -1.27 -2.07; Al 0.16 2.09 2.60; Al -1.73 -1.19 2.60"}, "the highest saddle, in r²SCAN": {"on a hop in which": "an atom of Al moves 2.33 Å", "that atom's nearest atoms' distances, Å": {"Ni": [2.24, 2.24]}, "guest's nearest atoms' distances, Å": {"Ni": [2.46, 2.53, 2.56, 2.57, 2.58], "Al": [2.85, 2.86, 2.88, 2.95, 2.97, 2.99]}, "guest's Bader charge, e": 1.47, "guest's Bader volume, Å³": 14.1, "guest's moment, μB": 0.0, "relaxation volume, Å³": 7.1, "atoms around the guest (x y z from it, Å)": "Ni 0.02 -0.03 2.46; Ni -1.97 1.16 -1.09; Ni 0.03 -0.02 -2.56; Ni 0.01 -2.34 -1.06; Ni 2.05 1.15 -1.06; Al 2.16 1.20 1.43; Al 0.01 -2.49 1.42; Al -2.25 1.16 1.37; Al -2.03 -1.18 -1.79; Al 0.02 2.32 -1.86; Al 2.05 -1.19 -1.82"}, "path": {"about": "Energies here are r²SCAN's with the quicker settings, over form A, which is the lowest with the final ones. These hops can be repeated without end, and each round advances the guest by 2.0 Å along [1 0 0] on average.", "forms": {"A": {"energy, eV": 0.0, "form": "The guest is on a site of Al, 0.47 Å from its centre. Empty or shared site: Ni (2.1 Å from the guest). An atom of Ni (2.4 Å from the guest) stands on a site of Al."}, "B": {"energy, eV": 0.1, "form": "The guest is on a site of Al, 0.51 Å from its centre. Empty site: Al (2.2 Å from the guest)."}, "C": {"energy, eV": 0.95, "form": "The guest is on a site of Al, 0.08 Å from its centre. Empty site: Al (4.0 Å from the guest)."}, "D": {"energy, eV": 0.97, "form": "The guest is on a site of Al, 0.05 Å from its centre. Empty site: Al (4.8 Å from the guest)."}}, "hops": [{"from": "B", "to": "C", "in which": "an atom of Al moves 2.29 Å", "top, eV": 1.19}, {"from": "C", "to": "D", "in which": "an atom of Al moves 2.33 Å", "top, eV": 1.57}, {"from": "D", "to": "C", "in which": "an atom of Al moves 2.33 Å", "top, eV": 1.57}, {"from": "C", "to": "B", "in which": "an atom of Al moves 2.29 Å", "top, eV": 1.19}, {"from": "B", "to": "B", "in which": "the guest moves 1.72 Å", "top, eV": 0.4}]}, "notes_on_the_results": {"doubts": ["A host atom's hop limits the path, and atoms can take wrong sites well under its top. Cycles with two host atoms on wrong sites weren't tried, so the barrier is an upper bound.", "The host's atoms are arranged otherwise in the lowest pair than round the lone vacancy. The other methods take r²SCAN's choice for each, which may itself make their binding energies differ."]}, "run_times": ["r²SCAN relaxation of the perfect supercell, in our DFT code (90 atoms): 26 s on 16 vCPUs (AMD EPYC).", "r²SCAN single points at the full cutoff, on the fine mesh with a search for lower electronic states, and on the coarse mesh, in our DFT code, 10 runs (89 to 90 atoms): 25 to 35 s each on one H100.", "single points in PBEsol, RPBE, optB86b-vdW, in our DFT code, 4 runs (89 to 90 atoms): 9 to 41 s each on one H100.", "relaxations of a reference crystal or molecule in each functional, in our DFT code, 8 runs (1 to 5 atoms): 6 to 34 s each on 8 vCPUs (AMD EPYC, Intel Xeon).", "a search for forms and paths with the learned potential PET-MAD-S 1.6, which only proposes structures (89 atoms): 655 s on 8 vCPUs (AMD EPYC).", "a stretch of the search for the lowest path, which is many r²SCAN relaxations and elastic bands, in our DFT code (89 atoms): 84 s on one H100.", "a search for single sites' forms with the learned potential PET-MAD-S 1.6, which only proposes structures, 2 runs (89 to 90 atoms): 135 to 449 s each on 4 vCPUs (AMD EPYC).", "r²SCAN relaxations of one site, in our DFT code, 2 runs (89 to 90 atoms): 56 to 208 s each on 8 vCPUs (AMD EPYC, AMD EPYC 9755)."]}